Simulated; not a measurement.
{"formula": "Rb3BaMg2F9", "space_group": "P-3m1", "property": "orbital make-up of the electronic states", "method": {"name": "r²SCAN, with Löwdin's projections of the states", "program": "our DFT code", "known_error": "In our tests on 61 crystals, our DFT code and VASP agreed within 0.05 eV on a centre and 1 point on a share nine times in ten, but another choice of orbitals often changes a share by 10 to 60% of itself, and typically moves a centre by 0.1 eV, or by 0.3 for an early metal's d and 0.7 for a metal's p."}, "notes": ["Our DFT code projects the states on free atoms' orbitals, made orthogonal by Löwdin's method, and our own script averages over energy, so counts and shares are approximate.", "A shell's centre is the mean energy of the middle 80% of its filled states, over all its element's atoms, and its marks are the means around their 10% and 90% points. Its count includes its share of the bonds, so a formally empty shell has one too.", "What a shell has below the lowest energy that is counted, as in the 2s bands of N, O and F, is left out, so its count can be short.", "Energies are from the valence-band top, and states are counted down to −12 eV, or −17 for Rb 4p and Ba 5p. A shell may have gaps between its marks, so its centre is a mean and needn't be a level. Weight in a distant band can pull a mark far out, and the centre too.", "The shares of the highest filled and the lowest empty state are means over any states that are degenerate with them. Those within 0.3 eV can differ, since a flatter band nearby can outweigh that state.", "The empty d shell of Ba is projected on for the shares, and not for the counts.", "The d shell of Ba is wide enough to take in part of the neighbours' states, so its weight in the filled states can be too high.", "These states are calculated without spin–orbit coupling, which would split Ba 5p and Rb 4p.", "The remaining notes are on the crystal's structure and ground state.", "The gap of a halide in r²SCAN is typically 25 to 35% too narrow, by our tests."], "caution": "Some of these results are doubtful; see the notes after them.", "values": {"filled_shells": {"Rb 4p": {"electrons_per_atom": 6.0, "centre_eV": -7.05, "lower_mark_eV": -7.4, "upper_mark_eV": -6.5}, "Ba 5p": {"electrons_per_atom": 5.9, "centre_eV": -8.5, "lower_mark_eV": -8.6, "upper_mark_eV": -6.1}, "F 2p": {"electrons_per_atom": 5.8, "centre_eV": -0.89, "lower_mark_eV": -2.0, "upper_mark_eV": -0.2}}, "shares_within_0.3_eV_of_the_valence_band_top_percent": {"F 2p": 97, "the rest": 2}, "shares_within_0.3_eV_of_the_conduction_band_bottom_percent": {"Ba 5d": 16, "F 2p": 3, "the rest": 81}, "shares_of_the_highest_filled_state_percent": {"F 2p": 99, "the rest": 1}, "shares_of_the_lowest_empty_state_percent": {"Ba 5d": 13, "F 2p": 2, "the rest": 85}}, "structure": {"cell": {"a": 5.989, "c": 8.016}, "sites": [["Rb", "1a", 0, 0, 0], ["Rb", "2d", "1/3", "2/3", 0.2843], ["Ba", "1b", 0, 0, 0.5], ["Mg", "2d", "1/3", "2/3", 0.8561], ["F", "3e", 0.5, 0, 0], ["F", "6i", 0.1793, 0.8207, 0.7131]], "relaxed_in": "r²SCAN", "starting_structure": "a calculated one from the Alexandria database"}, "ground_state": {"method": "r²SCAN", "program": "our DFT code", "energy_above_hull_meV_per_atom": 60, "magnetic_order": "none"}, "notes_on_the_results": {"notes": ["The highest energy at which Rb 4p holds most of the states is −6.50 eV, and the next band begins 3.45 eV above that. The highest energy at which Ba 5p holds most of the states is −8.35 eV, and the next band begins 0.85 eV above that.", "The rest of the states lies in shells that aren't named, such as most elements' outer s, or in no orbital, as between the atoms. At the conduction-band bottom it is so large that the named shells are a poor description. Most metals' empty p shells aren't projected on, so their neighbours' counts and shares take in part of that weight."]}, "run_times": {"this_property": ["Our DFT code, r²SCAN single point with density of states, 2 runs (15 atoms, 75 k-points, 847-point k-mesh for the density of states): 19 to 20 s each on 16 vCPUs (Intel Xeon).", "Of these, the runs added for the analysis of the shells (methods run: r²SCAN) used 5.3 vCPU-minutes.", "Of these, the runs added for the analysis of the band edges (methods run: r²SCAN) used 5.1 vCPU-minutes.", "A calculation may also rest on runs that weren't added for it."]}}